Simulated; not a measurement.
{"formula": "Sr2Pt4SnSi3", "space_group": "P-4m2", "property": "orbital make-up of the electronic states", "method": {"name": "r²SCAN, with Löwdin's projections of the states", "program": "our DFT code", "known_error": "In our tests on 61 crystals, our DFT code and VASP agreed within 0.05 eV on a centre and 1 point on a share nine times in ten, but another choice of orbitals often changes a share by 10 to 60% of itself, and typically moves a centre by 0.1 eV, or by 0.3 for an early metal's d and 0.7 for a metal's p."}, "notes": ["Our DFT code projects the states on free atoms' orbitals, made orthogonal by Löwdin's method, and our own script averages over energy, so counts and shares are approximate.", "A shell's centre is the mean energy of the middle 80% of its filled states, over all its element's atoms, and its marks are the means around their 10% and 90% points. Its count includes its share of the bonds, so a formally empty shell has one too.", "Energies are from the Fermi level, and states are counted down to −12 eV, or −17 for Sn 5s, Sn 5p and Si 3p. A shell may have gaps between its marks, so its centre is a mean and needn't be a level. Weight in a distant band can pull a mark far out, and the centre too.", "Densities of states are of both spins, and are converged to about 5%, except beside narrow peaks and in dips. Those at the Fermi level are averaged over about 0.1 eV, so beside a steep edge they take in its tail.", "The rest of the states lies in shells that aren't named, such as most elements' outer s, or in no orbital, as between the atoms. Most metals' empty p shells aren't projected on, so their neighbours' counts and shares take in part of that weight.", "The empty d shell of Sr is projected on for the shares, and not for the counts.", "The d shell of Sr is wide enough to take in part of the neighbours' states, so its weight at the Fermi level can be too high.", "These states are calculated without spin–orbit coupling, which would split Pt 5d and Sn 5p."], "structure": {"cell": {"a": 4.38, "c": 10.133}, "sites": [["Sr", "2g", 0, 0.5, 0.2449], ["Pt", "1a", 0, 0, 0], ["Pt", "1b", 0.5, 0.5, 0], ["Pt", "2g", 0, 0.5, 0.6427], ["Sn", "1c", 0.5, 0.5, 0.5], ["Si", "1d", 0, 0, 0.5], ["Si", "2g", 0, 0.5, 0.8826]], "relaxed_in": "r²SCAN", "starting_structure": "a calculated one from the Alexandria database"}, "values": {"filled_shells": {"Pt 5d": {"electrons_per_atom": 9.1, "centre_eV": -3.94, "lower_mark_eV": -5.8, "upper_mark_eV": -2.0}, "Sn 5s": {"electrons_per_atom": 1.4, "centre_eV": -8.03, "lower_mark_eV": -10.6, "upper_mark_eV": -2.0}, "Sn 5p": {"electrons_per_atom": 2.8, "centre_eV": -3.72, "lower_mark_eV": -7.8, "upper_mark_eV": -0.5}, "Si 3p": {"electrons_per_atom": 3.0, "centre_eV": -3.82, "lower_mark_eV": -6.5, "upper_mark_eV": -0.5}}, "states_at_the_fermi_level_per_eV_per_atom": 0.39, "mean_states_per_eV_per_atom_in_ranges_from_the_fermi_level": {"−1.5 to 0 eV": 0.45, "−0.3 to 0 eV": 0.47, "0 to 0.3 eV": 0.37, "0 to 1.5 eV": 0.38}, "shares_at_the_fermi_level_percent": {"Si 3p": 30, "Pt 5d": 28, "Sr 4d": 19, "Sn 5p": 8, "Sn 5s": 1, "the rest": 14}, "states_at_the_fermi_level_per_eV_per_atom_of_its_element": {"Sr 4d": 0.37, "Pt 5d": 0.27, "Sn 5s": 0.032, "Sn 5p": 0.32, "Si 3p": 0.39}}, "ground_state": {"method": "r²SCAN", "program": "our DFT code", "energy_above_hull_meV_per_atom": 59, "magnetic_order": "none"}, "notes_on_the_results": {"notes": ["Within 1.5 eV of the Fermi level the density of states, per eV and atom and averaged over about 0.1 eV, is highest (0.62) at −0.65 eV. Within 1.5 eV of the Fermi level it is lowest (0.31) at the upper end of that range."]}, "run_times": {"this_property": ["Our DFT code, r²SCAN single point with density of states, 2 runs (10 atoms, 256 k-points, 1,575-point k-mesh for the density of states): 28 s each on 16 vCPUs (AMD EPYC).", "Of these, the runs added for the analysis of the shells (methods run: r²SCAN) used 7.5 vCPU-minutes.", "Of these, the runs added for the analysis of the Fermi level (methods run: r²SCAN) used 7.5 vCPU-minutes.", "A calculation may also rest on runs that weren't added for it."]}}